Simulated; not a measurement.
{"formula": "La3IrAu2", "space_group": "C2/m", "property": "relaxed structure and formation energy", "method": {"name": "r²SCAN", "program": "our DFT code", "known_error": "On alloys and other crystals with few anions or none in our tests, it missed measured formation enthalpies by 0.05 eV per atom and volumes by 1.5% on average. Its competing phases and elements may have used any of our builds. Put on one zero, their energies agreed within 0.13 meV per atom in nine of ten, but about one magnetic run in fifty ended in another state."}, "notes": ["A learned potential took the relaxation's first steps, and DFT finished it. No distortion of lower symmetry was looked for, except any that an order of spins or orbitals brings, so the crystal may be unstable against one.", "The values with spin–orbit coupling rest on a further run, with no atom moved. All the others leave it out. In our tests on six compounds, our DFT code and VASP differed by 0.01 eV per atom on average in the coupling's effect on the formation energy.", "The hull is built from a list of measured and predicted phases of these elements, in the same method. Most of those were relaxed by a learned potential and then loosely by DFT, which in a few left the potential's cell as it was.", "In our tests the cohesive energies of 22 transition metals missed by 0.4 eV per atom on average, and a compound carries its elements' errors in proportion.", "The states at the Fermi level are averaged over about 0.1 eV.", "A label such as La1 counts that element's sites, in the structure's order.", "The formation energy is relative to double hcp La, fcc Ir and fcc Au.", "Our list of phases has no other structure of this formula, so none was compared."], "values": {"formation_energy_eV_per_atom": -0.864, "energy_above_hull_meV_per_atom": 33, "cohesive_energy_eV_per_atom": 5.16, "band_gap_eV": 0.0, "states_at_fermi_level_per_eV_per_atom": 0.54, "unenhanced_sommerfeld_coefficient_mJ_per_K2_per_mol_of_atoms": 1.26, "density_g_per_cm3": 9.7, "volume_Å3_per_atom": 28.62, "magnetic_order": "none", "formation_energy_with_spin_orbit_eV_per_atom": -0.85, "band_gap_with_spin_orbit_eV": 0.0, "states_at_fermi_level_with_spin_orbit_per_eV_per_atom": 0.56, "dimensions_of_bonding": 3, "is_polar": false, "nearest_neighbours_Å": {"La–Ir": 2.89, "La–Au": 3.06}, "neighbours": {"La1": "2 Ir at 2.89 Å, 4 Au (1 at 3.06, 1 at 3.08 and 2 at 3.15 Å) and 1 La at 3.81 Å", "La2": "2 Ir at 2.91 and 2.92 Å and 4 Au at 3.12 to 3.21 Å", "Ir": "6 La (2 at 2.89, 2 at 2.91 and 2 at 2.92 Å) [octahedron, angles 82 to 95°]", "Au1": "6 La (2 at 3.08 and 4 at 3.13 Å) [octahedron, angles 84 to 96°]", "Au2": "6 La (2 at 3.06 and 4 at 3.20 Å) [octahedron, angles 84 to 96°]", "Au3": "6 La (2 at 3.12, 2 at 3.15 and 2 at 3.21 Å) [octahedron, angles 82 to 103°]"}, "shortest_distances_of_other_pairs_Å": {"Au–Au": 3.92}, "lowest_mixture_of_other_formulas": [{"formula": "La2IrAu", "space_group": "C2/m", "share_of_atoms": 0.667, "formation_energy_eV_per_atom": -0.896, "structure_is_from": "our own calculations"}, {"formula": "LaAu", "space_group": "Cmcm", "share_of_atoms": 0.333, "formation_energy_eV_per_atom": -0.9, "structure_is_from": "the Materials Project"}], "energy_above_that_mixture_meV_per_atom": 33}, "structure": {"cell": {"a": 7.486, "b": 12.859, "c": 7.542, "beta": 108.9}, "sites": [["La", "4i", 0.2831, 0, 0.7806], ["La", "8j", 0.2439, 0.3221, 0.7666], ["Ir", "4g", 0, 0.3309, 0], ["Au", "2a", 0, 0, 0], ["Au", "2d", 0, 0.5, 0.5], ["Au", "4h", 0, 0.1524, 0.5]], "relaxed_in": "r²SCAN", "before_relaxation": {"source": "a calculated one from the Alexandria database", "space_group": "C2/m", "cell": {"a": 7.507, "b": 12.891, "c": 7.565, "beta": 108.82}, "sites": [["La", "4i", 0.2821, 0, 0.7804], ["La", "8j", 0.2442, 0.3223, 0.7667], ["Ir", "4g", 0, 0.3309, 0], ["Au", "2a", 0, 0, 0], ["Au", "2d", 0, 0.5, 0.5], ["Au", "4h", 0, 0.1529, 0.5]]}}, "notes_on_the_results": {"notes": ["The relaxed crystal is itself among the listed phases, one from Alexandria.", "No lower state came from starting with parallel spins."]}, "run_times": {"relaxation_and_ground_state": ["The learned potential PET-MAD, first guess at the structure, which DFT may not use (12 atoms): 12 s on 4 vCPUs (AMD EPYC).", "Our DFT code, r²SCAN single point, 2 runs (12 atoms): 19 s (96 k-points, light settings) and 26 s (3×3×3 k-mesh, spin-polarised) on 4 vCPUs (AMD EPYC).", "Our DFT code, r²SCAN single point, 3 runs (12 atoms): from 12 s (96 k-points, spin-polarised, light settings) to 19 s (256 k-points) on 16 vCPUs (AMD EPYC), summing to 43 s.", "Our DFT code, r²SCAN relaxation (12 atoms, 5×5×5 k-mesh, 5 steps): 19 s on 16 vCPUs (AMD EPYC).", "Our DFT code, r²SCAN single point with band energies (12 atoms, 135 k-points, bands at 211 k-points): 26 s on 16 vCPUs (AMD EPYC).", "Our DFT code, r²SCAN single point with density of states (12 atoms, 63 k-points, 504-point k-mesh for the density of states): 21 s on 16 vCPUs (AMD EPYC).", "Our DFT code, r²SCAN+SOC single point with density of states (12 atoms, 63 k-points, 504-point k-mesh for the density of states): 90 s on 16 vCPUs (AMD EPYC).", "Together these used 57 vCPU-minutes."]}}